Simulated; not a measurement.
{"formula": "InTaO4", "space_group": "P2/c", "property": "a calculation that gave no result", "of": {"calculation": "a search for hops corrected by DFT", "settings": {"ion": "O", "by": "vacancy", "directions": 1}}, "method": {"name": "a search for hops corrected by DFT, for the crystal as relaxed in r²SCAN", "program": "UPET 0.3.1, and the DFT code"}, "notes": ["The remaining notes are on the crystal's structure and ground state.", "In a wide-gap oxide of Ti, V, Nb, Ta, Mo or W, the gap in r²SCAN is typically 0 to 15% below the measured edge of absorption, by our tests."], "structure": {"cell": {"a": 4.843, "b": 5.799, "c": 5.168, "beta": 91.31}, "sites": [["In", "2e", 0, 0.1772, 0.25], ["Ta", "2f", 0.5, 0.6733, 0.25], ["O", "4g", 0.2404, 0.1202, 0.5994], ["O", "4g", 0.2856, 0.3969, 0.0633]], "relaxed_in": "r²SCAN", "starting_structure": "a measured one from the Crystallography Open Database"}, "ground_state": {"method": "r²SCAN", "program": "dft", "energy_above_hull_meV_per_atom": 0, "magnetic_order": "none"}, "notes_on_the_results": {"notes": ["No barrier is given for O by vacancies, since DFT didn't settle the saddle in 10 steps from the learned potential's structure. The search ran in the learned potential PET-MAD, in a supercell of 48 atoms that repeats every 9.1 Å, with the crystal's lattice held. The vacancy is made by removing O²⁻, against a uniform background charge. As the potential relaxes it in this supercell, without DFT, the vacancy is lowest at O2. It is 0.41 eV higher at O1. In r²SCAN, O2 is the lowest, and O1 is 0.05 eV higher. As DFT relaxed O2, an atom moved 1.0 Å, so its energy may be another form's. As DFT relaxed O1, an atom moved 0.9 Å, so its energy may be another form's. Energies are counted from the vacancy's lowest form, and the potential's values, in the same supercell, are in brackets. Those come from structures that the potential relaxed and DFT didn't. The vacancy's hops calculated in r²SCAN are one from O2 to O1, of 2.89 Å, with its saddle at 1.15 eV (2.27); one from O2 to O1, of 2.82 Å, at 1.17 eV (2.38); one from O2 to O2, of 2.85 Å in the bc plane, at 1.34 eV (2.42); one from O1 to O1, of 2.94 Å along ⟨012⟩, at 1.75 eV (2.58). DFT's steps broke off before they had settled the saddle at 1.75 eV, so that energy is only the last step's, and is no result. The potential's own energies, on structures that it relaxed and DFT didn't, give 2.38 eV in this supercell. Taken as they stand, DFT's give a path along c at 1.17 eV. That figure comes from a run that broke down, so it is no result. The potential's own figures are also in doubt, since the vacancy's forms shift against each other by 0.40 eV between supercells of 48 and 288 atoms. Within one search, any second potential only recalculates the energies, with no atom moved, and its figures aren't given here."]}, "run_times": {"this_calculation": ["The learned potential PET-MAD, relaxations and nudged elastic bands for a vacancy's hops (47 atoms, at least 16 paths, minima and saddles relaxed again with 287 atoms): 37 min on 16 vCPUs (AMD EPYC).", "The learned potential PET-MAD, finite-difference Hessian to precondition DFT's steps, 6 runs (47 atoms): 33 to 36 s each on 4 vCPUs (Intel Xeon), summing to 3.5 min.", "r²SCAN single point, 45 runs (47 atoms, 1 k-point, charged cell): 13 to 21 s each on 4 vCPUs (AMD EPYC), summing to 10 min.", "Together these used 11 vCPU-hours."]}}